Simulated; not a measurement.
{"formula": "Hf2IrAu3", "space_group": "P4mm", "property": "relaxed structure and formation energy", "method": {"name": "r²SCAN", "program": "our DFT code", "known_error": "On alloys and other crystals with few anions or none in our tests, it missed measured formation enthalpies by 0.05 eV per atom and volumes by 1.5% on average. Its competing phases and elements may have used any of our builds. Put on one zero, their energies agreed within 0.13 meV per atom in nine of ten, but about one magnetic run in fifty ended in another state."}, "notes": ["A learned potential took the relaxation's first steps, and DFT finished it. No distortion of lower symmetry was looked for, except any that an order of spins or orbitals brings, so the crystal may be unstable against one.", "The values with spin–orbit coupling rest on a further run, with no atom moved. All the others leave it out. In our tests on six compounds, our DFT code and VASP differed by 0.01 eV per atom on average in the coupling's effect on the formation energy.", "The hull is built from a list of measured and predicted phases of these elements, in the same method. Most of those were relaxed by a learned potential and then loosely by DFT, which in a few left the potential's cell as it was.", "In our tests the cohesive energies of 22 transition metals missed by 0.4 eV per atom on average, and a compound carries its elements' errors in proportion.", "The states at the Fermi level are averaged over about 0.1 eV.", "A label such as Hf1 counts that element's sites, in the structure's order.", "The formation energy is relative to hcp Hf, fcc Ir and fcc Au.", "Our list of phases has no other structure of this formula, so none was compared."], "values": {"formation_energy_eV_per_atom": -0.676, "energy_above_hull_meV_per_atom": 12, "cohesive_energy_eV_per_atom": 5.7, "band_gap_eV": 0.0, "states_at_fermi_level_per_eV_per_atom": 0.43, "unenhanced_sommerfeld_coefficient_mJ_per_K2_per_mol_of_atoms": 1.01, "density_g_per_cm3": 17.65, "volume_Å3_per_atom": 17.88, "magnetic_order": "none", "formation_energy_with_spin_orbit_eV_per_atom": -0.702, "band_gap_with_spin_orbit_eV": 0.0, "states_at_fermi_level_with_spin_orbit_per_eV_per_atom": 0.42, "dimensions_of_bonding": 3, "is_polar": true, "nearest_neighbours_Å": {"Hf–Ir": 2.79, "Hf–Au": 2.8, "Au–Au": 2.84, "Ir–Au": 2.84}, "neighbours": {"Hf1": "9 Au (4 at 2.83, 4 at 2.90 and 1 at 2.95 Å), 1 Ir at 2.88 Å and 4 Hf at 3.52 Å", "Hf2": "4 Ir at 2.79 Å, 6 Au (1 at 2.80, 4 at 2.94 and 1 at 3.03 Å) and 4 Hf at 3.52 Å", "Ir": "5 Hf (4 at 2.79 and 1 at 2.88 Å) and 5 Au (1 at 2.84 and 4 at 2.92 Å)", "Au1": "1 Ir at 2.84 Å, 4 Au at 2.88 Å and 5 Hf (4 at 2.94 and 1 at 2.95 Å)", "Au2": "5 Hf (1 at 2.80 and 4 at 2.83 Å), 1 Au at 2.84 Å and 4 Ir at 2.92 Å", "Au3": "5 Au (1 at 2.84 and 4 at 2.88 Å) and 5 Hf (4 at 2.90 and 1 at 3.03 Å)"}, "shortest_distances_of_other_pairs_Å": {"Ir–Ir": 3.52}, "lowest_mixture_of_other_formulas": [{"formula": "HfAu3", "space_group": "Pmmn", "share_of_atoms": 0.667, "formation_energy_eV_per_atom": -0.505, "structure_is_from": "the Materials Project"}, {"formula": "HfIr", "space_group": "Cmcm", "share_of_atoms": 0.333, "formation_energy_eV_per_atom": -1.053, "structure_is_by_analogy": true}], "energy_above_that_mixture_meV_per_atom": 12}, "structure": {"cell": {"a": 3.516, "c": 8.68}, "sites": [["Hf", "1a", 0, 0, 0], ["Hf", "1b", 0.5, 0.5, 0.4788], ["Ir", "1a", 0, 0, 0.3321], ["Au", "1a", 0, 0, 0.6598], ["Au", "1b", 0.5, 0.5, 0.1556], ["Au", "1b", 0.5, 0.5, 0.8281]], "relaxed_in": "r²SCAN", "before_relaxation": {"source": "a calculated one from the Open Quantum Materials Database", "space_group": "P4mm", "cell": {"a": 3.527, "c": 8.724}, "sites": [["Hf", "1a", 0, 0, 0], ["Hf", "1b", 0.5, 0.5, 0.4785], ["Ir", "1a", 0, 0, 0.3329], ["Au", "1a", 0, 0, 0.6591], ["Au", "1b", 0.5, 0.5, 0.1565], ["Au", "1b", 0.5, 0.5, 0.8288]]}}, "notes_on_the_results": {"notes": ["No lower state came from starting with parallel or opposed spins."]}, "run_times": {"relaxation_and_ground_state": ["The learned potential PET-MAD, first guess at the structure, which DFT may not use (6 atoms): 10 s on 4 vCPUs (AMD EPYC).", "Our DFT code, r²SCAN single point, 12 runs: from 9 s (6 atoms, 294 k-points, light settings) to 55 s (12 atoms, 144 k-points, spin-polarised, light settings) on 4 vCPUs (AMD EPYC), summing to 4.3 min.", "Our DFT code, r²SCAN relaxation (6 atoms, 384 k-points, 5 steps): 19 s on 4 vCPUs (AMD EPYC).", "Our DFT code, r²SCAN single point with band energies (6 atoms, 384 k-points, bands at 205 k-points): 26 s on 4 vCPUs (AMD EPYC).", "Our DFT code, r²SCAN single point with density of states (6 atoms, 216 k-points, 1,728-point k-mesh for the density of states): 23 s on 4 vCPUs (AMD EPYC).", "Our DFT code, r²SCAN+SOC single point with density of states (6 atoms, 216 k-points, 1,728-point k-mesh for the density of states): 24 s on 16 vCPUs (AMD EPYC).", "Together these used 29 vCPU-minutes."]}}